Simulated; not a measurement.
{"formula": "SbAsSe3", "space_group": "P2_1/m", "property": "band gap", "method": {"name": "HSE06, without phonons or spin–orbit coupling, but for the values that name the coupling", "program": "dft"}, "notes": ["HSE06's band edges were sought on its k-mesh, at points where the ground state's bands lie at or near their edges, and where its own levels pointed to a narrower gap. So a place that symmetry doesn't fix is usually taken from those bands, and is only rough.", "The change that spin–orbit coupling makes to the gap is from HSE06 made self-consistent with it.", "Coordinates of k are in the reciprocal axes of the conventional cell."], "caution": "The crystal's structure or ground state is in some doubt; see the notes after the results.", "values": {"band_gap_eV": 0.57, "gap_type": "indirect", "valence_top_at": "near k = (0.34, 0.1, −0.41)", "conduction_bottom_at": "zone-boundary point k = (0.5, 0, 0)", "least_direct_gap_eV": 0.78, "least_direct_gap_at": "near k = (0.47, 0.14, 0.48)", "band_gap_with_spin_orbit_eV": 0.54, "least_direct_gap_with_spin_orbit_eV": 0.76}, "structure": {"cell": {"a": 6.014, "b": 3.999, "c": 10.818, "beta": 87.35}, "sites": [["Sb", "2e", 0.2708, 0.25, 0.4328], ["As", "2e", 1.0042, 0.25, 0.8567], ["Se", "2e", 0.625, 0.25, 0.7427], ["Se", "2e", 0.764, 0.25, 1.0446], ["Se", "2e", 0.8611, 0.25, 0.3755]], "relaxed_in": "r²SCAN+rVV10", "starting_structure": "a calculated one from the Alexandria database"}, "ground_state": {"method": "r²SCAN+rVV10", "program": "dft", "energy_above_hull_meV_per_atom": 102, "band_gap_eV": 0.34, "band_gap_with_spin_orbit_eV": 0.32, "magnetic_order": "none"}, "notes_on_the_results": {"notes": ["The remaining notes are on the crystal's structure and ground state.", "The crystal's relaxation moved far from the starting structure.", "Another structure of this formula, one from Alexandria in space group Pnma, lies 88 meV per atom below the crystal."], "on_the_method": {"known_error": "In our tests on 27 semiconductors to which it gave under 1 eV, HSE06 missed the measured gap by 0.2 eV on average."}}, "run_times": {"this_property": ["HSE06 single point with band energies, 2 runs (10 atoms): 21 s (18 k-points, bands at 3 k-points) and 65 s (72 k-points, bands at 8 k-points) on 16 vCPUs (AMD EPYC).", "HSE06+SOC single point with band energies (10 atoms, 18 k-points, bands at 3 k-points): 2.4 min on 16 vCPUs (AMD EPYC).", "Together these used 61 vCPU-minutes."]}}